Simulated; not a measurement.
{"formula": "KAgCeBr6", "space_group": "P-31c", "property": "spin–orbit splittings at the band edges", "method": {"name": "r²SCAN with spin–orbit coupling", "program": "dft", "known_error": "In our tests on 11 semiconductors with no atom heavier than tellurium, r²SCAN's split-off energies were typically 5% under the measured ones (in Carrier and Wei, arXiv:cond-mat/0403409), while its gaps are usually too narrow, and its spin splittings have had only one test against measurement (Sakano et al., arXiv:1205.3005)."}, "notes": ["The bands, and so the gap, were made self-consistent with spin–orbit coupling, with no atom moved.", "The crystal has an inversion, which with time reversal keeps every level twofold, so no band's spins are split.", "The remaining notes are on the crystal's structure and ground state.", "r²SCAN leaves the 4f electron of trivalent Ce at the Fermi level, which can make an insulator a metal. A partly filled 4f shell has several states in r²SCAN, and a calculation can end in one that is up to 0.1 eV per atom above the lowest.", "r²SCAN+rVV10 puts Cu's and Ag's filled d levels too high, so such a compound's gap is typically 1 to 2 eV too narrow, and can close."], "caution": "The crystal's structure or ground state is in some doubt; see the notes after the results.", "values": {"r²SCAN_gap_without_the_coupling_eV": 0.71, "r²SCAN_gap_with_the_coupling_eV": 0.62, "valence_top_at": "H", "conduction_bottom_at": "Γ", "valence_spin_splitting_meV": 0, "valence_spin_splitting_coefficient_α_eV_Å": 0, "conduction_spin_splitting_meV": 0, "conduction_spin_splitting_coefficient_α_eV_Å": 0}, "structure": {"cell": {"a": 7.185, "c": 13.963}, "sites": [["K", "2b", 0, 0, 0], ["Ag", "2c", "1/3", "2/3", 0.25], ["Ce", "2d", "2/3", "1/3", 0.25], ["Br", "12i", 0.0055, 0.3672, 0.6321]], "relaxed_in": "r²SCAN+rVV10", "starting_structure": "a calculated one from the Alexandria database"}, "ground_state": {"method": "r²SCAN+rVV10", "program": "dft", "energy_above_hull_meV_per_atom": 32, "magnetic_order": "none"}, "notes_on_the_results": {"notes": ["Without the coupling, neither edge is a threefold level that lies clear of the other bands, so no split-off energy is given.", "The remaining notes are on the crystal's structure and ground state.", "Its Ce comes out tetravalent, with no moment, which is doubtful in a compound without N, O, F or Cl: in our tests Ce was trivalent in all 30 such compounds that had a gap and a measured structure, though most of their formulas ask for that. So the real crystal, if it exists, may have moments on Ce, and then a narrower gap or none, whatever the method's usual error."]}, "run_times": {"this_property": ["r²SCAN single point, 2 runs (18 atoms): 9 s (32 k-points) and 12 s (75 k-points) on 4 vCPUs (AMD EPYC).", "r²SCAN single point with band energies, 3 runs (18 atoms, 48 k-points): from 7 s (bands at 36 k-points) to 26 s (bands at 42 k-points) on 16 vCPUs, summing to 50 s.", "r²SCAN+SOC single point with band energies (18 atoms, 32 k-points, with a search for the band edges over many further k-points): 10 s on 16 vCPUs (AMD EPYC).", "Together these used 17 vCPU-minutes."]}}